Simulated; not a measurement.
{"material": "amorphous Zr₀.₈La₀.₂O₁.₉ on 4H-SiC", "family": "amorphous insulators on GaN and silicon carbide", "design": {"channel": "4H-SiC", "host": "Zr", "guest": "La", "share": 0.2, "nitrogen": 0}, "what": "one cell of amorphous Zr₀.₈La₀.₂O₁.₉", "formula": "La6Zr24O57", "method": "Quenched from the melt with the learned potential PET-MAD, which also gave the vibrations, and relaxed with its cell in r²SCAN (our DFT code). The gap with vibrations is from one snapshot, so its difference from the gap at rest is noisy. A gap is at Γ. It passes over one filled level for every 20 anions, and up to as many empty ones that are spread over fewer than ten atoms. The optical permittivity is from r²SCAN in VASP.", "check_against_measurements": {"summary": "Barriers for holes were compared with 18 photoemission values from three groups, mostly of simple oxides on GaN. A change of insulator within one group's values was 0.63 eV off, against 1.03 eV for predicting no change, but among the metal oxides alone it was hardly better than predicting no change. Barriers for electrons failed the same check (1.6 eV off, no better than no change), and oxynitrides, the interface's own dipole and the other properties are unchecked.", "properties": {"barrier for holes": {"bar": "missed, with an error in a change of 0.63 eV, where 0.5 was allowed and predicting no change gives 1.03", "least_change_taken_as_resolved": "0.65 eV"}}, "failed": {"barrier for electrons": "an error in a change of 1.63 eV, against a bar of 0.50 and 1.60 for predicting no change"}}, "known_limit": "Against 12 measured cases on GaN and SiC, ten of this method's conduction edges were within about 0.8 eV, as often high as low. MgO's was about 3 eV too low, and that of an oxide of Al and Ti 1.5 eV too high. So a change in the barrier for electrons between insulators was no better than predicting none.", "caveats": ["By our own rule, a cell is partly crystallised if its cations' strongest Bragg peak is over half a perfect crystal's. Glassy ones have 0.15 to 0.4 of it, and some lie between.", "The hybrid's gaps of these glasses can miss those of real films by about 2 eV either way. Silica's is 9.9 eV against a measured 8.9 (Afanas'ev and Stesmans, 2000), and MgO's barriers on GaN are 2.3 eV for holes and 0.1 for electrons, against a measured 1.2 and 2.8 (Supardan and colleagues, 2019)."], "quench_ps": 13.8, "partly_crystallised": false, "density_g_cm3": 5.658, "optical_permittivity_zz": 4.581, "gap_ev": {"r2scan": 4.215, "hse06": 5.304, "dielectric_dependent_pbe0": 5.771, "dielectric_dependent_pbe0_with_vibrations": 5.474}, "cations": {"La": {"anions_around": 8.333, "median_bond_angstrom": 2.522}, "Zr": {"anions_around": 6.625, "median_bond_angstrom": 2.134}}, "largest_force_left_ev_angstrom": 0.038, "structure_from_learned_potential": {"lattice_angstrom": [[10.516, 0.0, 0.0], [0.0, 10.516, 0.0], [0.0, 0.0, 10.516]], "sites_fractional": [["O", 0.9745, 0.0868, 0.3252], ["O", 0.4423, 0.1242, 0.9039], ["Zr", 0.8181, 0.5405, 0.3893], ["O", 0.0299, 0.7367, 0.7846], ["Zr", 0.593, 0.1314, 0.4735], ["O", 0.33, 0.333, 0.7482], ["Zr", 0.3893, 0.9718, 0.1774], ["O", 0.2852, 0.3123, 0.1216], ["O", 0.8459, 0.5353, 0.5948], ["Zr", 0.2061, 0.2572, 0.626], ["O", 0.7406, 0.108, 0.8579], ["O", 0.0281, 0.8517, 0.2977], ["Zr", 0.8801, 0.3478, 0.635], ["O", 0.7316, 0.9914, 0.516], ["La", 0.5523, 0.3459, 0.1749], ["O", 0.9577, 0.9821, 0.8585], ["O", 0.2919, 0.8286, 0.2784], ["O", 0.0304, 0.8228, 0.052], ["O", 0.2207, 0.4882, 0.9313], ["O", 0.1752, 0.587, 0.1747], ["O", 0.5065, 0.0912, 0.6379], ["O", 0.9748, 0.9529, 0.5944], ["O", 0.2213, 0.1033, 0.7523], ["O", 0.7388, 0.8516, 0.0289], ["O", 0.4771, 0.1348, 0.186], ["La", 0.6801, 0.0539, 0.0939], ["Zr", 0.3025, 0.2467, 0.9268], ["Zr", 0.6359, 0.8068, 0.3764], ["Zr", 0.8949, 0.9315, 0.4164], ["O", 0.6128, 0.5417, 0.07], ["O", 0.7264, 0.2198, 0.6099], ["O", 0.5056, 0.3052, 0.4366], ["La", 0.4293, 0.934, 0.791], ["O", 0.0869, 0.3397, 0.2686], ["O", 0.4893, 0.9069, 0.0295], ["O", 0.8289, 0.6349, 0.1975], ["Zr", 0.906, 0.2171, 0.9189], ["Zr", 0.111, 0.9456, 0.7451], ["Zr", 0.8764, 0.8008, 0.9077], ["O", 0.2198, 0.0475, 0.1286], ["Zr", 0.3575, 0.8416, 0.4691], ["La", 0.6826, 0.6665, 0.6726], ["O", 0.5314, 0.7434, 0.2242], ["O", 0.7643, 0.8564, 0.7561], ["O", 0.2383, 0.171, 0.4544], ["O", 0.489, 0.9666, 0.372], ["O", 0.9542, 0.182, 0.7201], ["O", 0.7515, 0.9191, 0.2772], ["La", 0.5882, 0.265, 0.7951], ["O", 0.3359, 0.6514, 0.4471], ["O", 0.829, 0.3787, 0.8293], ["Zr", 0.8818, 0.2595, 0.266], ["O", 0.5166, 0.4933, 0.6783], ["O", 0.9951, 0.5807, 0.0131], ["Zr", 0.5882, 0.7247, 0.0184], ["O", 0.9306, 0.349, 0.0818], ["O", 0.8838, 0.352, 0.4368], ["O", 0.7621, 0.4192, 0.2407], ["O", 0.2399, 0.8725, 0.6068], ["O", 0.0064, 0.596, 0.3799], ["O", 0.2318, 0.8638, 0.8771], ["O", 0.708, 0.2901, 0.0206], ["O", 0.9066, 0.1066, 0.0905], ["Zr", 0.4591, 0.4866, 0.4884], ["O", 0.3762, 0.6564, 0.0264], ["Zr", 0.1616, 0.6818, 0.9156], ["O", 0.0703, 0.391, 0.6428], ["Zr", 0.0454, 0.9929, 0.1597], ["O", 0.1033, 0.2563, 0.9428], ["Zr", 0.4012, 0.5354, 0.8433], ["O", 0.7609, 0.6399, 0.9029], ["O", 0.3968, 0.4714, 0.2876], ["O", 0.7115, 0.1765, 0.3], ["O", 0.2629, 0.6323, 0.7503], ["Zr", 0.8164, 0.0345, 0.6934], ["Zr", 0.7963, 0.4901, 0.035], ["Zr", 0.2602, 0.3077, 0.3267], ["Zr", 0.1148, 0.4117, 0.0765], ["O", 0.5182, 0.7068, 0.8362], ["La", 0.1211, 0.5964, 0.5743], ["O", 0.457, 0.3782, 0.9447], ["O", 0.2673, 0.414, 0.4973], ["O", 0.8043, 0.749, 0.4549], ["O", 0.6211, 0.5832, 0.4324], ["Zr", 0.3541, 0.6463, 0.2194], ["O", 0.5261, 0.8008, 0.5522], ["Zr", 0.0083, 0.6837, 0.2031]]}, "structure_after_r2scan": {"lattice_angstrom": [[10.544, -0.076, -0.202], [-0.076, 10.777, -0.012], [-0.202, -0.012, 10.168]], "sites_fractional": [["O", 0.9748, 0.091, 0.3173], ["O", 0.4474, 0.1084, 0.9156], ["Zr", 0.8107, 0.5488, 0.3843], ["O", 0.0428, 0.7386, 0.7812], ["Zr", 0.5891, 0.1371, 0.4671], ["O", 0.323, 0.3084, 0.7564], ["Zr", 0.3847, 0.9793, 0.1706], ["O", 0.2787, 0.3049, 0.1325], ["O", 0.8545, 0.5435, 0.5947], ["Zr", 0.1795, 0.2497, 0.6444], ["O", 0.7447, 0.1079, 0.8493], ["O", 0.0257, 0.8572, 0.2884], ["Zr", 0.8713, 0.3572, 0.6318], ["O", 0.7354, 0.9966, 0.504], ["La", 0.5492, 0.3487, 0.1774], ["O", 0.9653, 0.9827, 0.8571], ["O", 0.2998, 0.8299, 0.2721], ["O", 0.034, 0.8196, 0.0451], ["O", 0.23, 0.4891, 0.9418], ["O", 0.1763, 0.5999, 0.1709], ["O", 0.5152, 0.0817, 0.6366], ["O", 0.9826, 0.9597, 0.5908], ["O", 0.2104, 0.0971, 0.7726], ["O", 0.7465, 0.8605, 0.0116], ["O", 0.4751, 0.1369, 0.1893], ["La", 0.6754, 0.06, 0.0819], ["Zr", 0.2994, 0.2244, 0.9409], ["Zr", 0.6396, 0.8286, 0.3757], ["Zr", 0.9025, 0.9411, 0.4071], ["O", 0.6007, 0.5337, 0.028], ["O", 0.7185, 0.2287, 0.5998], ["O", 0.4816, 0.2971, 0.4398], ["La", 0.4397, 0.9225, 0.7943], ["O", 0.0833, 0.3468, 0.2724], ["O", 0.5015, 0.8988, 0.05], ["O", 0.8183, 0.6444, 0.1766], ["Zr", 0.9042, 0.2227, 0.9151], ["Zr", 0.1195, 0.9341, 0.7498], ["Zr", 0.8827, 0.8003, 0.8961], ["O", 0.2131, 0.0517, 0.1103], ["Zr", 0.3631, 0.8387, 0.4704], ["La", 0.6796, 0.6605, 0.6716], ["O", 0.5477, 0.7202, 0.2376], ["O", 0.7751, 0.8552, 0.7368], ["O", 0.2166, 0.1735, 0.4685], ["O", 0.4855, 0.9681, 0.3686], ["O", 0.9528, 0.1913, 0.7112], ["O", 0.7516, 0.9281, 0.2641], ["La", 0.5759, 0.2581, 0.7914], ["O", 0.3408, 0.6514, 0.4518], ["O", 0.8186, 0.3827, 0.828], ["Zr", 0.8812, 0.2665, 0.2609], ["O", 0.5131, 0.4859, 0.6982], ["O", 0.9965, 0.5736, 0.0112], ["Zr", 0.6075, 0.7271, 0.0309], ["O", 0.9282, 0.3514, 0.0749], ["O", 0.88, 0.363, 0.4312], ["O", 0.7618, 0.4284, 0.226], ["O", 0.256, 0.8782, 0.6146], ["O", 0.9997, 0.6042, 0.3762], ["O", 0.2448, 0.8589, 0.8904], ["O", 0.7006, 0.2828, 0.0177], ["O", 0.9042, 0.1136, 0.0835], ["Zr", 0.4507, 0.4791, 0.5006], ["O", 0.3797, 0.6605, 0.0315], ["Zr", 0.177, 0.6794, 0.9261], ["O", 0.0616, 0.398, 0.6556], ["Zr", 0.0402, 0.9938, 0.142], ["O", 0.1009, 0.2643, 0.9373], ["Zr", 0.4144, 0.5316, 0.8741], ["O", 0.771, 0.6432, 0.8958], ["O", 0.3915, 0.4721, 0.2912], ["O", 0.7107, 0.1875, 0.2989], ["O", 0.2754, 0.6282, 0.7623], ["Zr", 0.8211, 0.0343, 0.6878], ["Zr", 0.7937, 0.4874, 0.0201], ["Zr", 0.2561, 0.3054, 0.3408], ["Zr", 0.1158, 0.4128, 0.0766], ["O", 0.529, 0.7173, 0.8451], ["La", 0.1177, 0.5903, 0.5852], ["O", 0.4478, 0.3582, 0.9564], ["O", 0.259, 0.414, 0.5091], ["O", 0.7965, 0.7505, 0.4474], ["O", 0.6225, 0.5489, 0.4513], ["Zr", 0.3567, 0.6463, 0.2292], ["O", 0.534, 0.8022, 0.5527], ["Zr", 0.0036, 0.6846, 0.1966]]}, "run_times": ["r²SCAN and HSE06 on the channel's crystal in our DFT code (8 atoms): 8 s on 16 vCPUs (Intel Xeon).", "melt, quench and vibrations of the glass with PET-MAD, 6 runs (87 atoms): 1,608 to 2,473 s each on 4 vCPUs (AMD EPYC).", "r²SCAN relaxation of the glass in our DFT code, 6 runs (87 atoms): 138 to 310 s each on 16 vCPUs (AMD EPYC, Intel Xeon).", "levels of the glass in our DFT code, once with HSE06 and twice with dielectric-dependent PBE0, 6 runs (87 atoms): 218 to 367 s each on 16 vCPUs (AMD EPYC, Intel Xeon).", "melt and quench of the insulator on the channel with PET-MAD, 10 runs (267 atoms): 582 to 2,076 s each on 16 vCPUs (AMD EPYC, Intel Xeon).", "r²SCAN relaxation of the stack in our DFT code, 10 runs (363 atoms): 183 to 547 s each on 16 vCPUs (Intel Xeon)."]}